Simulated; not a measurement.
{"formula": "ZnCr2O4", "space_group": "Fd-3m", "property": "a first look at the mean thermal expansion and, from orthorhombic up, each axis's", "method": {"name": "quasi-harmonic phonons in a learned potential, starting from the crystal as relaxed in r²SCAN+U (U = 1 eV on Cr)", "program": "the learned potential PET-OMat", "settings": {"potential": "PET-OMat"}, "run_in": "PET-OMat", "by_quantity": ["bulk modulus: PET-OMat, Reuss's bound at 300 K, on a structure that the potential relaxed and DFT didn't", "Grüneisen parameter, linear thermal expansion: PET-OMat, quasi-harmonic to first order, on a structure that the potential relaxed and DFT didn't, at 300 K", "heat capacity: PET-OMat, quasi-harmonic to first order, at constant pressure, on a structure that the potential relaxed and DFT didn't, at 300 K", "mean linear thermal expansion: PET-OMat, quasi-harmonic to first order, on a structure that the potential relaxed and DFT didn't"], "in_general": "The potential, not DFT, relaxes the crystal, whose phonons are calculated with it pulled and pushed. Grüneisen's relation gives the expansion, at the volume of 0 K. A potential's phonons can change erratically with strain. Which axis expands most is often wrong. The potential gives the forces and stresses. Our own scripts relax the crystal and take its compliance and force constants by finite differences, phonopy interpolates those, and the scripts sum over the modes.", "caveats": ["This first-order formula was chosen here over the full quasi-harmonic one because it matched measured expansions better, and this crystal may have been among those compared."]}, "structure": {"origin_choice": 2, "cell": {"a": 8.33}, "sites": [["Zn", "8a", 0.125, 0.125, 0.125], ["Cr", "16d", 0.5, 0.5, 0.5], ["O", "32e", 0.2611, 0.2611, 0.2611]], "relaxed_in": "r²SCAN+U (U = 1 eV on Cr)", "starting_structure": "a measured one from the Crystallography Open Database"}, "values": {"mean_linear_thermal_expansion_at_300_K_by_a_learned_potential_in_10⁻⁶/K": 6.1, "mean_linear_thermal_expansion_from_300_to_1000_K_by_a_learned_potential_in_10⁻⁶/K": 7.8, "mean_Grüneisen_parameter_at_300_K_by_a_learned_potential": 1.08, "thermal_pressure_coefficient_at_300_K_by_a_learned_potential_in_MPa/K": 3.03, "Reuss_bulk_modulus_at_300_K_by_a_learned_potential_in_GPa": "163.3 (and 169.5 at 0 K without vibrations)", "heat_capacity_at_constant_pressure_at_300_K_by_a_learned_potential_in_J/(K·mol_of_atoms)": 18.7, "thermal_expansion_along_a_at_300_K_by_a_learned_potential_in_10⁻⁶/K": 6.1, "thermal_expansion_along_b_at_300_K_by_a_learned_potential_in_10⁻⁶/K": 6.1, "thermal_expansion_along_c_at_300_K_by_a_learned_potential_in_10⁻⁶/K": 6.1}, "notes_on_the_results": {"notes": ["Thermal expansion, quasi-harmonic to first order, in the learned potential PET-OMat, which learned PBE. The potential itself relaxed the crystal, to 10.90 Å³ per atom, and every value here is for that structure, which DFT didn't relax. The phonons are on a dense mesh, with the crystal pulled and pushed a little. It leaves out electrons, spins, defects, melting and other changes of phase, and any anharmonicity beyond the modes' shift with strain. PET-OMat learned the oxides and fluorides of Cr with a Hubbard U. PET-OMat takes no spins as input, and learned mostly from parallel ones.", "At 300 K the mean linear coefficient is 6.1 × 10⁻⁶/K. The mean coefficient is 1.3 at 100 K, 4.3 at 200 K, 7.1 at 400 K, 7.6 at 500 K, 8.2 at 700 K, 8.5 at 1000 K and 8.6 at 1300 K, and averages 7.8 from 300 to 1000 K. The modes and the stiffness are kept as at 0 K, so a real crystal's coefficient usually rises further when hot.", "At 300 K the coefficient is the mean Grüneisen parameter, 1.08, times the heat capacity, 2.81 J/(K cm³), over three times the bulk modulus, 164.7 GPa by Reuss's bound, all at the volume that zero-point motion gives at 0 K. The first two multiply to the thermal pressure coefficient, by which the pressure rises at fixed volume: 3.03 MPa/K.", "The lowest third of the modes, at 190 cm⁻¹ on average and with 43% of their kinetic energy on Cr, have a Grüneisen parameter of 0.71, and add 1.7 × 10⁻⁶/K to the mean coefficient. For the middle third (417 cm⁻¹, 69% on O) those are 1.23 and 2.3, and for the highest (548 cm⁻¹, 86% on O) 1.49 and 2.2.", "Zero-point motion changes the static crystal's volume by +0.81%, and warming to 300 K by a further +0.26%. That takes the bulk modulus from the static crystal's 169.5 GPa to 163.3. The heat capacity at 300 K is 18.6 J/(K·mol of atoms) at constant volume, and 18.7 at constant pressure."]}, "run_times": {"this_calculation": ["The learned potential PET-OMat, relaxation (14 atoms): 12 s on 4 vCPUs (AMD EPYC).", "The learned potential PET-OMat, relaxation, and quasi-harmonic phonons in supercells (14-atom unit cell): 88 s on 4 vCPUs (AMD EPYC).", "Together these used 6.7 vCPU-minutes."]}}